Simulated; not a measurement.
{"formula": "Ba3SeS2", "space_group": "Immm", "property": "Seebeck coefficient against doping and temperature", "of": {"carriers": "electrons"}, "method": {"name": "Boltzmann equation at a constant relaxation time, on HSE06's bands with spin–orbit coupling, as our own script fitted them to its levels and r²SCAN's", "program": "The DFT code and BoltzTraP2 26.3.1", "known_error": "In our only tests with gaps over 1 eV in r²SCAN, on three oxides and TiCoSb, whose gaps reach 2.2 eV, it fell short of all 14 measured coefficients, typically by a third."}, "notes": ["BoltzTraP2 interpolated the bands from 374 k-points that symmetry leaves distinct, and misses further points near the edges by about 1 meV.", "Each mass is that of one parabolic band with as many electrons and the same conductivity or Seebeck coefficient.", "The values without an axis are for grains of all orientations side by side.", "While one sign of carrier conducts, the coefficient depends on how the relaxation time changes with energy, and not on its length. The second set of values has scattering in proportion to the density of states, which in doped crystals missed measurements by more, nearly always falling short, and sometimes had the wrong sign.", "The highest power factor is sought among the dopings of 10¹⁷ to 10²¹ per cm³ that give the coefficient the carriers' own sign, and leave the Fermi level within 0.5 eV of the gap.", "Doping only moves the Fermi level in the static crystal's bands, which is crude at 10²¹ per cm³. Phonon drag and polarons are left out, and whether the crystal can be so doped or so heated isn't calculated.", "The remaining notes are on the crystal's structure and ground state.", "The gap in r²SCAN+rVV10 is typically 20 to 30% too narrow, by our tests."], "values": {"net_doping_per_cm3": [1e+18, 1e+19, 1e+20, 1e+21], "seebeck_coefficient_microvolt_per_K": {"300 K": [-498, -302, -127, -31], "600 K": [-588, -390, -200, -62], "900 K": [-640, -442, -248, -89]}, "seebeck_coefficient_with_scattering_by_density_of_states_microvolt_per_K": {"300 K": [-445, -253, -93, -18], "600 K": [-540, -343, -160, -39], "900 K": [-593, -395, -205, -59]}, "seebeck_coefficient_by_axis_microvolt_per_K": {"a": {"300 K": [-500, -305, -128, -31], "600 K": [-590, -393, -203, -62], "900 K": [-643, -445, -251, -89]}, "b": {"300 K": [-494, -299, -126, -31], "600 K": [-587, -390, -201, -61], "900 K": [-641, -443, -250, -89]}, "c": {"300 K": [-499, -304, -126, -32], "600 K": [-585, -387, -196, -62], "900 K": [-635, -438, -244, -91]}}, "conductivity_over_relaxation_time_1e18_per_ohm_m_s": {"300 K": [0.066, 0.65, 6.5, 58], "600 K": [0.064, 0.64, 6.3, 58], "900 K": [0.062, 0.62, 6.2, 58]}, "conductivity_over_relaxation_time_by_axis_1e18_per_ohm_m_s": {"a": {"300 K": [0.064, 0.64, 6.4, 61], "600 K": [0.064, 0.64, 6.3, 61], "900 K": [0.063, 0.63, 6.3, 60]}, "b": {"300 K": [0.069, 0.69, 6.7, 62], "600 K": [0.066, 0.66, 6.5, 62], "900 K": [0.065, 0.65, 6.4, 61]}, "c": {"300 K": [0.064, 0.64, 6.3, 51], "600 K": [0.062, 0.62, 6.1, 52], "900 K": [0.059, 0.59, 5.8, 52]}}, "fermi_level_above_the_conduction_band_bottom_eV": {"300 K": [-0.08, -0.02, 0.07, 0.34], "600 K": [-0.22, -0.1, 0.04, 0.33], "900 K": [-0.38, -0.2, -0.01, 0.32]}, "conductivity_mass_in_electron_masses": {"300 K": [0.43, 0.43, 0.44, 0.49], "600 K": [0.44, 0.44, 0.45, 0.48], "900 K": [0.45, 0.45, 0.46, 0.49]}, "seebeck_mass_in_electron_masses": {"300 K": [1.0, 1.0, 1.0, 1.0], "600 K": [1.0, 1.0, 1.0, 1.1], "900 K": [1.0, 1.0, 1.0, 1.1]}, "highest_power_factor_over_relaxation_time_1e10_W_per_m_K2_s": {"300 K": 10, "600 K": 28, "900 K": 50}, "doping_at_that_power_factor_per_cm3": {"300 K": 9e+19, "600 K": 2e+20, "900 K": 4e+20}, "seebeck_coefficient_at_that_power_factor_microvolt_per_K": {"300 K": -132, "600 K": -139, "900 K": -138}, "gap_of_these_bands_eV": 2.86}, "structure": {"cell": {"a": 4.568, "b": 6.471, "c": 13.714}, "sites": [["Ba", "2a", 0, 0, 0], ["Ba", "4i", 0, 0, 0.328], ["Se", "2d", 0.5, 0, 0.5], ["S", "4j", 0.5, 0, 0.166]], "relaxed_in": "r²SCAN+rVV10", "starting_structure": "a calculated one from the Alexandria database"}, "ground_state": {"method": "r²SCAN+rVV10", "program": "dft", "energy_above_hull_meV_per_atom": 6, "magnetic_order": "none"}, "notes_on_the_results": {"notes": ["The bands are r²SCAN's, corrected by a fit to HSE06's own levels at 58 k-points. Near the edges the fit misses a point that is left out of it by about 2 meV, on average.", "The bands have a gap of 2.86 eV, against a gap of 2.36 eV in r²SCAN with spin–orbit coupling.", "Within 0.3 eV of their bottom, the conduction bands have minima at the zone-boundary point k = (0.5, 0, 0.5) (2 valleys) and at the zone-boundary point k = (0, 0, 1) (one valley, 0.01 eV higher). Here k is in the reciprocal axes of the conventional cell. Valleys with a barrier of under 15 meV between them count as one."]}, "run_times": {"this_property": ["r²SCAN single point, 2 runs (6 atoms): 6 s (48 k-points) and 7 s (192 k-points) on 4 vCPUs (AMD EPYC).", "r²SCAN single point with band energies, 3 runs (6 atoms, 48 k-points): from 8 s (bands at 21 k-points) to 14 s (bands at 78 k-points) on 4 vCPUs (AMD EPYC), summing to 34 s.", "r²SCAN+SOC single point with band energies, 4 runs (6 atoms, 48 k-points): from 11 s (bands at 25 k-points) to 41 s (bands at 143 k-points) on 16 vCPUs (Intel Xeon), summing to 97 s.", "r²SCAN+SOC single point with band energies, 2 runs (6 atoms, 48 k-points): 9 s (bands at 4 k-points) and 15 s (bands at 11 k-points) on 4 vCPUs (AMD EPYC).", "Gaussian-process model of a hybrid's correction to the bands, 3 runs: 2 to 3 s each on 4 vCPUs (AMD EPYC), summing to 8 s.", "HSE06+SOC single point with band energies, 2 runs (6 atoms, 32 k-points, light settings): 48 s (bands at 20 k-points) and 2.2 min (bands at 27 k-points) on 16 vCPUs.", "BoltzTraP2, band interpolation and Boltzmann transport (6 atoms, 11 bands, 374 irreducible k-points): 7 s on 4 vCPUs (AMD EPYC).", "BoltzTraP2, band interpolation and search for valleys (6 atoms, 11 bands, 374 irreducible k-points): 4 s on 4 vCPUs (AMD EPYC).", "Together these used 80 vCPU-minutes."]}}